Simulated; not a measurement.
{"formula": "CdZn3Te4", "space_group": "P-43m", "property": "point defect", "of": {"defect": "Nd on Cd's site"}, "method": {"name": "HSE06 supercell at one k-point, with the atoms held where r²SCAN+rVV10 left them after a search in PBEsol, and corrected for its size, with the 4f electrons of Nd held in the core, as many as Nd³⁺ has", "program": "VASP 6.6.1, with our DFT code for the band gap and the permittivities, and pydefect 0.10.1 for the correction", "known_error": "This sort of defect wasn't checked systematically, but donors' levels deeper than 0.1 eV were 0.3 eV from measured ones on average, and anion vacancies' 0.5 eV; any level at which the 4f shell of Nd gains or loses an electron is missing, and so is any charge that needs one."}, "notes": ["Charges from +1 to −3 were calculated, in a supercell of 48 atoms whose images lie 10.7 Å apart. There, at one mean-value k-point, away from Γ, VASP relaxed 17 defect structures with PBEsol, and then, with r²SCAN+rVV10, the best at each charge that the defect held. A relaxation stops, often at its first step in the second functional, once it is predicted to gain under 4 meV more in the first or 8 meV in the second, and that gain is counted. One that runs out of steps may have up to 50 meV left. The size correction (after Kumagai and Oba) uses a static permittivity of 10.5.", "The remaining notes are on the crystal's structure and ground state.", "The gap in r²SCAN+rVV10 is typically 20 to 30% too narrow, by our tests.", "With spin–orbit coupling a gap in r²SCAN+rVV10 is usually too narrow, so it needn't be nearer the real one than the gap without."], "caution": "Some of these results are doubtful; see the notes after them.", "values": {"host_band_gap_eV": 2.04, "stable_charges": [1, 0], "transition_levels": [{"charges": "+1/0", "above_valence_band_eV": 1.85, "below_conduction_band_eV": 0.19}]}, "structure": {"cell": {"a": 6.192}, "sites": [["Cd", "1a", 0, 0, 0], ["Zn", "3c", 0, 0.5, 0.5], ["Te", "4e", 0.2598, 0.2598, 0.2598]], "relaxed_in": "r²SCAN+rVV10", "starting_structure": "an ordered model of a disordered alloy, made by putting other elements into a structure from the Materials Project or the Crystallography Open Database and relaxing it with the learned potential PET-OMat"}, "ground_state": {"method": "r²SCAN+rVV10", "program": "our DFT code", "energy_above_hull_meV_per_atom": 11, "magnetic_order": "none"}, "notes_on_the_results": {"notes": ["VASP then ran HSE06 on four of the defect's structures and on the perfect cell, with the atoms held. Those are the states that were stable in r²SCAN or might become so, and the hybrid hasn't tested any other charge. The valence-band top is the perfect cell's highest level, moved by r²SCAN's step from its k-point to the true top, and the gap of 2.0 eV is HSE06's by our DFT code. These values leave out spin–orbit coupling, which narrows the ground state's gap by 0.27 eV.", "As the Fermi level rises through the gap, the defect's charge goes from +1 to 0. (+1/0) lies 1.85 eV above the valence-band top and 0.19 eV below the conduction-band bottom. No negative state was found to be stable in the gap (though the crossing (0/−1) lies only 0.05 eV inside the conduction band).", "Counting from the valence-band top, the study from r²SCAN+rVV10's energies, in the same gap, has (+1/0) at 1.76 eV; (0/−1) unsettled at 1.98 eV. That study's energy at a charge of 0 isn't plain r²SCAN's, whose self-interaction tends to spread a carrier. The trapped electron's energy is taken from its orbital, as calculated in the same structure without that carrier. Not all of that study's levels are settled.", "At a charge of +1, it has 6 Te at 3.00 to 3.38 Å and 3 Zn at 3.16 Å, where Cd had 4 Te at 2.79 Å, and lies 2.1 Å off the site. At a charge of 0, with one unpaired electron and 66% of the atoms' spin on one Nd and one Zn, it has 3 Zn at 2.87 to 3.18 Å and 6 Te at 3.06 to 3.32 Å, where Cd had 4 Te at 2.79 Å, and lies 2.4 Å off the site.", "At a charge of −3 at least one starting structure didn't settle, or rearranged the whole cell, and is left out. The 4f electrons of Nd are held in the core, so any band edge, level or trapping that they would bring is left out.", "At a charge of +1 and 0 it has moved so far that it is really an interstitial beside a vacancy. Only the nearest neighbours are listed, so longer bonds may be left out."]}, "run_times": {"this_property": ["Our DFT code, r²SCAN single point, 2 runs (8 atoms): 6 s (54 k-points) and 10 s (256 k-points) on 4 vCPUs (AMD EPYC).", "Our DFT code, r²SCAN single point with band energies, 3 runs (8 atoms): from 6 s (5×5×5 k-mesh, bands at 4 k-points) to 10 s (54 k-points, bands at 19 k-points) on 4 vCPUs (AMD EPYC), summing to 25 s.", "Our DFT code, HSE06 single point with band energies (8 atoms, 54 k-points, bands at 1 k-point): 18 s on 16 vCPUs (AMD EPYC).", "Our DFT code, r²SCAN DFPT Γ-point phonons, permittivity and Born charges with their ground state (8 atoms, 54 k-points, 6×6×6 k-mesh for the density and further k-points of its own for the field's response): 75 s on 4 vCPUs (AMD EPYC).", "pydefect, finite-size charge corrections, 26 runs: 1 to 4 s each on 4 vCPUs, summing to 57 s.", "Its runs, timed or not, include those on the perfect crystal, and the semilocal search for the defect's structures."]}}